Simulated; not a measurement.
{"formula": "In2GeSe4", "space_group": "C2/m", "property": "surface energy and band edges", "of": {"face": "(2 0 1)", "termination": "Se, with Se at 0.20 Å and In at 0.52 Å beneath it as cut"}, "method": {"name": "r²SCAN+rVV10 on a slab, with HSE06 for the band edges that are marked so", "program": "dft", "known_error": "In our tests on ten faces, ionisation energies were on average 0.4 eV off in HSE06 and 0.8 in r²SCAN, and up to 1.1 and 1.7 too low (MgO), and seven faces' affinities 0.3 and 0.4 eV off on average, and up to 0.9 and 1.2; the surface energy is untested."}, "notes": ["The cut breaks 8.6 In–Se (2.91 Å) and 4.3 Ge–Se (2.79 Å) bonds per nm², for the two new faces together.", "The slab is bare and stoichiometric. A learned potential (PET-OMat) chose its cut and starting positions, from which r²SCAN+rVV10 relaxed it, with its middle held. A reconstruction may have been missed."], "caution": "Some of these results are doubtful; see the notes after them.", "values": {"surface_energy_J_per_m2": 0.28, "ionisation_energy_eV": 5.03, "electron_affinity_eV": 4.76, "ionisation_energy_hse06_eV": 5.14, "electron_affinity_hse06_eV": 4.59, "gap_at_face_eV": 0.27, "tensile_surface_stress_averaged_over_directions_N_per_m": -0.1, "outer_atoms_move_out_from_slab_middle_A": {"Se": 0.0}}, "structure": {"cell": {"a": 14.169, "b": 3.993, "c": 6.787, "beta": 114.85}, "sites": [["In", "4i", 0.27, 0, 0.2872], ["Ge", "2a", 0, 0, 0], ["Se", "4i", 0.1206, 0, 0.4467], ["Se", "4i", 0.3637, 0, 0.0131]], "relaxed_in": "r²SCAN+rVV10", "starting_structure": "a calculated one from the Alexandria database", "slab": {"atoms": 42, "thickness_A": 22.4, "surface_cell": {"a": 3.99, "b": 11.86, "gamma": 80.3}}}, "ground_state": {"method": "r²SCAN+rVV10", "program": "dft", "energy_above_hull_meV_per_atom": 64, "magnetic_order": "none"}, "notes_on_the_results": {"notes": ["The surface stress isn't converged with thickness: a thinner slab gives 0.2 N/m.", "The remaining notes are on the crystal's structure and ground state.", "In r²SCAN+rVV10, a gap as narrow as this crystal's is often half the real one, or less."]}, "run_times": {"this_property": ["The learned potential PET-OMat, first guess at the structure, which DFT may not use (7 atoms): 6 s on 4 vCPUs (AMD EPYC).", "The learned potential PET-OMat, screening and relaxations of candidate slabs, 3 runs (at most 128 atoms): from 48 s (1 face) to 6.5 min (15 faces) on 16 vCPUs (AMD EPYC), summing to 8.5 min.", "r²SCAN+rVV10 relaxation in a fixed cell (28 atoms, 12 k-points, cell with vacuum, 7 steps): 2.2 min on 4 vCPUs (Intel Xeon Platinum 8488C).", "r²SCAN+rVV10 single point, 4 runs: from 9 s (7 atoms, 180 k-points) to 44 s (28 atoms, 20 k-points, cell with vacuum) on 4 vCPUs, summing to 93 s.", "r²SCAN+rVV10 relaxation in a fixed cell, 7 runs (cell with vacuum): from 26 s (28 atoms, 12 k-points, 6 steps) to 3.7 min (84 atoms, 8 k-points, 9 steps) on 16 vCPUs (AMD EPYC), summing to 9.4 min.", "r²SCAN+rVV10 single point, 12 runs: from 12 s (28 atoms, 9 k-points, cell with vacuum) to 1.8 min (84 atoms, 15 k-points, cell with vacuum) on 16 vCPUs (AMD EPYC), summing to 8.0 min.", "r²SCAN+rVV10 single point with band energies, 4 runs (cell with vacuum): from 61 s (42 atoms, 20 k-points, bands at 20 k-points) to 4.0 min (84 atoms, 15 k-points, bands at 17 k-points) on 16 vCPUs (AMD EPYC), summing to 7.5 min.", "r²SCAN+rVV10 single point with band energies, 2 runs (7 atoms, bands at 1 k-point): 10 s (108 k-points) and 11 s (135 k-points) on 4 vCPUs (AMD EPYC).", "HSE06 single point with band energies, 2 runs (7 atoms, 108 k-points): 25 s (bands at 5 k-points) and 48 s (bands at 8 k-points) on 16 vCPUs.", "HSE06 single point, 4 runs (cell with vacuum): from 77 s (28 atoms, 9 k-points) to 9.4 min (56 atoms, 6 k-points) on 16 vCPUs (AMD EPYC), summing to 14 min.", "Together these used 13 vCPU-hours.", "These runs were for 4 cuts of its faces together."]}}